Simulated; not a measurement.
{"formula": "CuGaTeS", "space_group": "I2_12_12_1", "property": "second-order optical susceptibility", "method": {"name": "r²SCAN perturbation theory to third order, for the electrons at low frequency with the ions held", "program": "The DFT code, with our own scripts for the figures over directions", "known_error": "The error of these figures isn't known, since our tests against measurement counted no such run."}, "notes": ["The response has local fields but no excitons, and keeps r²SCAN's own gap, which is about 0.7 eV on its k-mesh, though a mesh can miss the band edges.", "Copper's filled 3d levels lie too high in r²SCAN, which often makes the gap far too narrow, so the electrons' response may be several times too large.", "A direction in square brackets is a lattice vector's.", "The values leave out spin–orbit coupling.", "The remaining notes are on the crystal's structure and ground state.", "r²SCAN puts Cu's and Ag's filled d levels too high, so such a compound's gap is typically 0.6 to 1.1 eV too narrow, and can close."], "caution": "Some of these results are doubtful; see the notes after them.", "values": {"powder_d_pm_per_V": null, "largest_d_with_pump_and_harmonic_polarised_alike_pm_per_V": null}, "structure": {"cell": {"a": 5.652, "b": 5.713, "c": 11.261}, "sites": [["Cu", "4c", 0, 0.25, 0.0992], ["Ga", "4c", 0, 0.25, 0.6142], ["Te", "4a", 0.2303, 0, 0.25], ["S", "4b", 0.25, 0.5079, 0]], "relaxed_in": "r²SCAN", "starting_structure": "a calculated one from the Open Quantum Materials Database"}, "ground_state": {"method": "r²SCAN", "program": "dft", "energy_above_hull_meV_per_atom": 66, "magnetic_order": "none"}, "notes_on_the_results": {"notes": ["This run failed a check, so its figures are only in these notes, as calculated, and aren't given as values. In r²SCAN the least direct gap is only 0.68 eV, under our limit of 0.7 eV, below which a response of third order depends strongly on the gap, and may not be converged.", "d = χ⁽²⁾/2 in pm/V, with x, y and z along a, b and c: d₁₄ = −60.6, and symmetry gives the rest.", "Kurtz and Perry's root mean square over orientations, as for a powder, is 51.3 pm/V. With the pump and its harmonic polarised alike, d reaches 70.0 pm/V, along [221].", "The electrons' refractive index at low frequency is 3.150 for light polarised along a, 3.113 along b and 3.117 along c. Miller's ratio, the powder's d over the cube of the mean susceptibility of 8.77, is 0.076 pm/V."]}, "run_times": {"this_property": ["r²SCAN DFPT Raman tensors and χ⁽²⁾ with their ground state (8 atoms, 4×4×4 k-mesh, 8×8×8 k-mesh for the density and further k-points of its own for the field's response): 12 min on 16 vCPUs (AMD EPYC)."]}}